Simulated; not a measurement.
{"formula": "MnRh2O6", "space_group": "P4_2/mnm", "property": "optical response and colour of a metal", "method": {"name": "r²SCAN+U (U = 1.7 eV on Mn)", "program": "dft", "known_error": "In our tests on 21 metals, its reflectance near 633 nm missed the measured one by 4 percentage points in the median, but by 19 to 28 in copper, TiN and AuAl₂, and in an earlier test by 38 in VN."}, "notes": ["The spectrum is that of independent particles, without local fields or spin–orbit coupling. The free electrons' damping isn't calculated, but taken as 0.1 eV. The transitions between bands are smeared by 0.1 eV, and their lifetimes, which would smooth peaks and dips, are left out.", "A reflectance is a flat surface's at normal incidence, and the colour is that of its mirror reflection in daylight. They and ε are means over polarisations. The film is free-standing and has that mean ε, and the sunlight is AM1.5G. The sphere is far smaller than the wavelength, and a value for a range is a mean over photon energy.", "These are the figures of the magnetic order that is given, and can change much with that order. The plasma energy and colour can be far off if the moments are false.", "The remaining notes are on the crystal's structure and ground state.", "r²SCAN+U can choose the wrong magnetic order, or give one to a crystal that really has none."], "caution": "Some of these results are doubtful; see the notes after them.", "structure": {"cell": {"a": 4.464, "c": 9.066}, "sites": [["Mn", "2a", 0, 0, 0], ["Rh", "4e", 0, 0, 0.3328], ["O", "4f", 0.3006, 0.3006, 0], ["O", "8j", 0.3073, 0.3073, 0.3381]], "relaxed_in": "r²SCAN+U (U = 1.7 eV on Mn)", "starting_structure": "a calculated one from the Alexandria database"}, "values": {"unscreened_plasma_energy_of_free_electrons_eV": null, "polarisation_of_plasmon_and_onset": "none, as they are those of the mean ε", "lowest_plasmon_eV": null, "interband_onset_eV": null, "reflectance_percent": {"450 nm": 32, "550 nm": 32, "633 nm": 35, "650 nm": 35}, "permittivity_at_633_nm": {"ε1": 8.8, "ε2": 9.0}, "interband_ε2": {"0.5 eV": 24, "0.75 eV": 17, "1 eV": 12, "1.25 eV": 7.5, "1.5 eV": 6.6, "2 eV": 9.3, "3 eV": 7.6, "5 eV": 9.1}, "colour_CIELAB": {"L*": 64, "a*": 3, "b*": 1, "C*": 3}, "sunlight_absorbed_by_an_opaque_piece_percent": 65, "daylight_through_a_10_nm_film_percent": 45, "width_of_hyperbolic_range_eV": 0.0, "absorption_of_a_small_sphere_in_water_um2_per_um3": {"400 to 700 nm": 13, "700 to 1350 nm": 6.4}, "mean_interband_ε2_from_800_to_2500_nm": 12}, "ground_state": {"method": "r²SCAN+U", "program": "dft", "energy_above_hull_meV_per_atom": 24, "magnetic_order": "ferrimagnetic"}, "notes_on_the_results": {"notes": ["In this method it is a semimetal, whose few free carriers depend on how the Fermi level is smeared. Their plasma energy comes out about 0.8 eV (0.8 across c and 0.7 along c), which is too rough to count as a value, and the plasmon gets none either.", "Up to 8 eV, the mean ε₂ of the transitions between bands has local peaks of 9.5 at 2.0 eV and 9.9 at 5.2 eV. It is already over 1 at 0.3 eV, the lowest energy that is looked at, so no onset is given.", "At 633 nm, depending on the polarisation, it reflects 34% across c and 37% along c, a contrast of 2 points by the unrounded values.", "Between 0.5 and 5 eV, a small sphere of it in water absorbs with its most prominent peak at 1.18 eV, where its cross-section for each volume is 7.5 μm² per μm³ and ε is 4.7 + 6.7i. By 5 eV that cross-section has risen further, to 33. The sphere's plasmon needs ε₁ near −3.5 and a small ε₂.", "From 5.83 eV to 5.96 eV, ε₁ is negative for one polarisation and positive for another. But to count as hyperbolic it has to be larger in size than ε₂ in both, and no such range is 0.05 eV wide. Within that stretch it comes nearest at 5.88 eV, where ε is 0.13 + 7.5i across c and −0.44 + 11i along c.", "The remaining notes are on the crystal's structure and ground state.", "The crystal comes out as a metal with its U, which suits insulators: a U favours moments, and an order of charges or orbitals that would open a gap can be missed.", "The ground state leaves out spin–orbit coupling, which is strong on Rh, and can change or remove the moments, and with them the order and any gap."]}, "run_times": {"this_property": ["r²SCAN+U single point with independent-particle optics (18 atoms, 512 k-points, 180 bands, k·p interpolation between the k-points, spin-polarised): 95 s on 16 vCPUs (AMD EPYC)."]}}